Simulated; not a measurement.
{"formula": "ScTiPt2Cu2Al2", "space_group": "P-4m2", "property": "Bader charges", "method": {"name": "r²SCAN, with Bader's analysis of the density", "program": "our DFT code", "known_error": "In our tests on over 100 crystals, our DFT code's and VASP's mean charges of an element differed by 0.01 e in the median, and by about 0.3 e at most, in perchlorates, where our DFT code's match a calculation with all the electrons."}, "notes": ["Sites are numbered by element in the order of the structure's list, and are given only where an element's atoms differ by 0.05 e or more.", "A Bader charge is not an oxidation state: in a salt it's usually smaller, and in an alloy it also counts how the atoms share the space.", "Our own script averages the atoms' charges, and gives any maximum of the density on a bond between two like atoms of a non-metal or metalloid to those atoms.", "Electrons between the atoms, as in an electride, count as an atom's unless the density has a maximum there.", "The values leave out spin–orbit coupling."], "values": {"mean_charges_e": {"Sc": 1.6, "Ti": 1.51, "Pt": -2.6, "Cu": -0.57, "Al": 1.61}, "charges_of_unlike_sites_e": {"Al1": 1.4, "Al2": 1.82}, "mean_basin_volumes_Å3": {"Sc": 9.9, "Ti": 9.3, "Pt": 26.8, "Cu": 15.1, "Al": 7.9}}, "structure": {"cell": {"a": 4.373, "c": 6.208}, "sites": [["Sc", "1a", 0, 0, 0], ["Ti", "1c", 0.5, 0.5, 0.5], ["Pt", "2g", 0, 0.5, 0.2665], ["Cu", "2g", 0, 0.5, 0.7345], ["Al", "1b", 0.5, 0.5, 0], ["Al", "1d", 0, 0, 0.5]], "relaxed_in": "r²SCAN", "starting_structure": "a calculated one from the Open Quantum Materials Database"}, "ground_state": {"method": "r²SCAN", "program": "our DFT code", "energy_above_hull_meV_per_atom": 29, "magnetic_order": "none"}, "run_times": {"this_property": ["Our DFT code, r²SCAN single point with Bader charges (8 atoms, 720 k-points): 25 s on 4 vCPUs (AMD EPYC)."]}}